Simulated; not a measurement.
{"formula": "CdInI3", "space_group": "C2/m", "property": "orbital make-up of the electronic states", "method": {"name": "r²SCAN+rVV10, with Löwdin's projections of the states", "program": "our DFT code", "known_error": "In our tests on 61 crystals, our DFT code and VASP agreed within 0.05 eV on a centre and 1 point on a share nine times in ten, but another choice of orbitals often changes a share by 10 to 60% of itself, and typically moves a centre by 0.1 eV, or by 0.3 for an early metal's d and 0.7 for a metal's p."}, "notes": ["Our DFT code projects the states on free atoms' orbitals, made orthogonal by Löwdin's method, and our own script averages over energy, so counts and shares are approximate.", "A shell's centre is the mean energy of the middle 80% of its filled states, over all its element's atoms, and its marks are the means around their 10% and 90% points. Its count includes its share of the bonds, so a formally empty shell has one too.", "In our tests against measurement (in arXiv:1505.05245 and arXiv:2007.11150), r²SCAN put the d states of Zn and Cd 1.6 to 3.2 eV too high.", "Energies are from the valence-band top, and states are counted down to −17 eV. A shell may have gaps between its marks, so its centre is a mean and needn't be a level. Weight in a distant band can pull a mark far out, and the centre too.", "The shares of the highest filled and the lowest empty state are means over any states that are degenerate with them. Those within 0.3 eV can differ, since a flatter band nearby can outweigh that state.", "These states are calculated without spin–orbit coupling, which would split I 5p and In 5p.", "The remaining notes are on the crystal's structure and ground state.", "The gap of a halide in r²SCAN+rVV10 is typically 25 to 35% too narrow, by our tests."], "caution": "Some of these results are doubtful; see the notes after them.", "values": {"filled_shells": {"Cd 4d": {"electrons_per_atom": 10.0, "centre_eV": -8.36, "lower_mark_eV": -8.5, "upper_mark_eV": -8.3}, "In 5s": {"electrons_per_atom": 2.0, "centre_eV": -2.65, "lower_mark_eV": -4.4, "upper_mark_eV": -0.3}, "In 5p": {"electrons_per_atom": 1.0, "centre_eV": null, "lower_mark_eV": null, "upper_mark_eV": -0.9}, "I 5p": {"electrons_per_atom": 5.4, "centre_eV": -1.97, "lower_mark_eV": -3.9, "upper_mark_eV": -0.7}}, "shares_within_0.3_eV_of_the_valence_band_top_percent": {"I 5p": 63, "In 5s": 32, "In 5p": 3, "the rest": 2}, "shares_within_0.3_eV_of_the_conduction_band_bottom_percent": {"In 5p": 25, "I 5p": 21, "In 5s": 1, "the rest": 52}, "shares_of_the_highest_filled_state_percent": {"I 5p": 65, "In 5s": 31, "In 5p": 3, "Cd 4d": 1, "the rest": 1}, "shares_of_the_lowest_empty_state_percent": {"In 5p": 29, "I 5p": 15, "In 5s": 2, "the rest": 53}}, "structure": {"cell": {"a": 14.066, "b": 10.983, "c": 5.191, "beta": 91.5}, "sites": [["Cd", "4g", 0, 0.1816, 0], ["In", "4i", 0.2882, 0, 0.8385], ["I", "4i", 0.1126, 0, 0.2696], ["I", "8j", 0.1332, 0.3042, 0.7212]], "relaxed_in": "r²SCAN+rVV10", "starting_structure": "a calculated one from the Alexandria database"}, "ground_state": {"method": "r²SCAN+rVV10", "program": "our DFT code", "energy_above_hull_meV_per_atom": 53, "magnetic_order": "none"}, "notes_on_the_results": {"notes": ["Part of In 5p lies far down, among the s bands, which pull its lower mark down to −12.3 eV, and can pull its centre too, which comes out at −3.64 eV, so neither is given as a value.", "The rest of the states lies in shells that aren't named, such as most elements' outer s, or in no orbital, as between the atoms. At the conduction-band bottom it is so large that the named shells are a poor description. Most metals' empty p shells aren't projected on, so their neighbours' counts and shares take in part of that weight.", "The remaining notes are on the crystal's structure and ground state.", "The crystal's strongest bonds, judged by their lengths, formed layers before its relaxation, and now form a three-dimensional network.", "Another structure of this formula, one built by analogy in space group Pnma, lies 40 meV per atom below the crystal."]}, "run_times": {"this_property": ["Our DFT code, r²SCAN+rVV10 single point with density of states (10 atoms, 45 k-points, 539-point k-mesh for the density of states): 60 s on 16 vCPUs (Intel Xeon)."]}}